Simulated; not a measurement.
{"formula": "K2HfTeSe2", "space_group": "Cmcm", "property": "spin–orbit splittings at the band edges", "method": {"name": "r²SCAN with spin–orbit coupling", "program": "dft", "known_error": "In our tests on 11 semiconductors with no atom heavier than tellurium, r²SCAN's split-off energies were typically 5% under the measured ones (in Carrier and Wei, arXiv:cond-mat/0403409), while its gaps are usually too narrow, and its spin splittings have had only one test against measurement (Sakano et al., arXiv:1205.3005)."}, "notes": ["The bands, and so the gap, were made self-consistent with spin–orbit coupling, with no atom moved.", "The crystal has an inversion, which with time reversal keeps every level twofold, so no band's spins are split.", "Coordinates of k are in the reciprocal axes of the conventional cell.", "The remaining notes are on the crystal's structure and ground state.", "The gap in r²SCAN+rVV10 is typically 20 to 30% too narrow, by our tests."], "values": {"r²SCAN_gap_without_the_coupling_eV": 1.36, "r²SCAN_gap_with_the_coupling_eV": 1.32, "valence_top_at": "zone-boundary point k = (1, 0, 0)", "conduction_bottom_at": "zone-boundary point k = (1, 0, 0)", "valence_spin_splitting_meV": 0, "valence_spin_splitting_coefficient_α_eV_Å": 0, "conduction_spin_splitting_meV": 0, "conduction_spin_splitting_coefficient_α_eV_Å": 0}, "structure": {"cell": {"a": 12.028, "b": 9.294, "c": 7.048}, "sites": [["K", "8g", 0.1653, 0.1837, 0.25], ["Hf", "4c", 0, 0.5779, 0.25], ["Te", "4c", 0, 0.8655, 0.25], ["Se", "8e", 0.35, 0, 0]], "relaxed_in": "r²SCAN+rVV10", "starting_structure": "a guess, made by putting other elements into another crystal's structure, and relaxing or resizing it with learned potentials"}, "ground_state": {"method": "r²SCAN+rVV10", "program": "dft", "energy_above_hull_meV_per_atom": 0, "magnetic_order": "none"}, "notes_on_the_results": {"notes": ["Without the coupling, neither edge is a threefold level that lies clear of the other bands, so no split-off energy is given.", "The remaining notes are on the crystal's structure and ground state.", "The crystal's relaxation began in space group C2/c with 12 atoms in the primitive cell, and ended within 0.03 Å of the higher symmetry of space group Cmcm."]}, "run_times": {"this_property": ["r²SCAN single point, 2 runs (12 atoms): 13 s (24 k-points) and 65 s (90 k-points) on 4 vCPUs (Intel Xeon).", "r²SCAN single point with band energies (12 atoms, 24 k-points, bands at 75 k-points): 13 s on 16 vCPUs (Intel Xeon).", "r²SCAN single point with band energies (12 atoms, 24 k-points, bands at 5 k-points): 23 s on 4 vCPUs (Intel Xeon).", "r²SCAN+SOC single point with band energies (12 atoms, 24 k-points, with a search for the band edges over many further k-points): 50 s on 16 vCPUs (Intel Xeon).", "Together these used 24 vCPU-minutes."]}}